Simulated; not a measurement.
{"formula": "LaNi4P12", "space_group": "Im-3", "property": "electric field gradients and quadrupole couplings", "method": {"name": "r²SCAN", "program": "our DFT code", "known_error": "In our tests on 74 crystals, 83 quadrupole couplings of various elements lay typically 10% from the measured ones, and within 25% four times in five, though small ones can be far off."}, "notes": ["The gradients are for atoms at rest. Vzz is the tensor's principal value of largest size. A coupling is the size of eQVzz/h, for the isotope's tabulated quadrupole moment Q (Stone, IAEA, INDC(NDS)-0833, 2021).", "The gradient at Ni is less sure than the known error says. In our repeats of gradients over 0.3 × 10²¹ V/m² that passed our other checks, our DFT code's and VASP's sizes differed by over a quarter at 17 of 48 sites of Ni and 12 of 44 of Ir, against 4% of all others."], "caution": "Some of these results are doubtful; see the notes after them.", "structure": {"cell": {"a": 7.915}, "sites": [["La", "2a", 0, 0, 0], ["Ni", "8c", 0.25, 0.25, 0.25], ["P", "24g", 0, 0.1434, 0.3595]], "relaxed_in": "r²SCAN", "starting_structure": "a guess, made by putting other elements into another crystal's structure, and relaxing or resizing it with learned potentials"}, "values": {"sites": {"La": {"Vzz_1e21_V_per_m2": 0.0}, "Ni": {"Vzz_1e21_V_per_m2": 0.76, "asymmetry": 0.0, "Vzz_axis": "along ⟨111⟩", "isotope": "61Ni", "quadrupole_coupling_size_MHz": 2.98, "highest_NQR_line_MHz": 1.49}, "P": {"Vzz_1e21_V_per_m2": 3.75, "asymmetry": 0.92}}}, "ground_state": {"method": "r²SCAN", "program": "our DFT code", "energy_above_hull_meV_per_atom": 115, "magnetic_order": "none"}, "notes_on_the_results": {"notes": ["Among the atoms of Ni, Vzz lies along 4 different directions.", "By Löwdin's projections, Ni's d orbitals hold 8.80 electrons, and dxy + dx²−y² − (dxz + dyz)/2 − dz² is −0.04, with z along the axis of Vzz. These counts move charge from anions to cations, so they compare only between sites with like neighbours, and to about 0.03 electron. A positive imbalance makes Vzz more positive, but uneven p orbitals, which aren't counted, often outweigh it.", "At P, a coarser mesh of k-points may change the gradient by up to a quarter, or by 0.04 × 10²¹ V/m² where it is small.", "Where the asymmetry is near 1, Vzz's sign and axis say little."]}, "run_times": {"this_property": ["Our DFT code, r²SCAN single point with electric field gradients (17 atoms, 864 k-points): 18 s on 16 vCPUs (Intel Xeon).", "Our DFT code, r²SCAN single point with electric field gradients (17 atoms, 8×8×8 k-mesh): 37 s on 4 vCPUs (Intel Xeon).", "Our DFT code, r²SCAN single point (17 atoms, 8×8×8 k-mesh): 47 s on 4 vCPUs (Intel Xeon).", "Together these used 10 vCPU-minutes."]}}